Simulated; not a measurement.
{"formula": "Ca2Au3Ga4Ge", "space_group": "P-4m2", "property": "optical response and colour of a metal", "method": {"name": "r²SCAN", "program": "dft", "known_error": "In our tests on 21 metals, its reflectance near 633 nm missed the measured one by 4 percentage points in the median, but by 19 to 28 in copper, TiN and AuAl₂, and in an earlier test by 38 in VN."}, "notes": ["The spectrum is that of independent particles, without local fields or spin–orbit coupling. The free electrons' damping isn't calculated, but taken as 0.1 eV. The transitions between bands are smeared by 0.1 eV, and their lifetimes, which would smooth peaks and dips, are left out.", "A reflectance is a flat surface's at normal incidence, and the colour is that of its mirror reflection in daylight. They and ε are means over polarisations. The film is free-standing and has that mean ε, and the sunlight is AM1.5G. The sphere is far smaller than the wavelength, and a value for a range is a mean over photon energy.", "r²SCAN puts the filled d bands of Au too high, so any transitions from them begin too low, in a true metal by some tenths of an eV.", "The lowest plasmon is taken as the first energy at which ε₁ rises through zero with an ε₂ under 2, or under 5 if that zero is sharp. The strongest peak of energy loss can lie far higher. Over 8 eV ε₁ often grazes zero, so the plasmon can be many eV wide, and another zero could have counted. Its energy hasn't been tested against measurement."], "values": {"unscreened_plasma_energy_of_free_electrons_eV": 5.25, "least_unscreened_plasma_energy_over_polarisations_eV": 4.02, "polarisation_of_plasmon_and_onset": "across c", "lowest_plasmon_eV": 12.83, "interband_onset_eV": null, "reflectance_percent": {"450 nm": 52, "550 nm": 60, "633 nm": 64, "650 nm": 64}, "permittivity_at_633_nm": {"ε1": -10, "ε2": 17}, "interband_ε2": {"0.5 eV": 79, "0.75 eV": 63, "1 eV": 40, "1.25 eV": 26, "1.5 eV": 18, "2 eV": 16, "3 eV": 11, "5 eV": 5.5}, "plasmonic_quality_−ε1/ε2_at_633_nm": 0.61, "colour_CIELAB": {"L*": 82, "a*": 0, "b*": 7, "C*": 7}, "sunlight_absorbed_by_an_opaque_piece_percent": 33, "daylight_through_a_10_nm_film_percent": 29, "width_of_hyperbolic_range_eV": 0.0, "absorption_of_a_small_sphere_in_water_um2_per_um3": {"400 to 700 nm": 20, "700 to 1350 nm": 4.7}, "mean_interband_ε2_from_800_to_2500_nm": 43}, "structure": {"cell": {"a": 4.284, "c": 10.977}, "sites": [["Ca", "2g", 0, 0.5, 0.2501], ["Au", "1a", 0, 0, 0], ["Au", "2g", 0, 0.5, 0.6351], ["Ga", "1c", 0.5, 0.5, 0.5], ["Ga", "1d", 0, 0, 0.5], ["Ga", "2g", 0, 0.5, 0.8622], ["Ge", "1b", 0.5, 0.5, 0]], "relaxed_in": "r²SCAN", "starting_structure": "a calculated one from the Alexandria database"}, "ground_state": {"method": "r²SCAN", "program": "dft", "energy_above_hull_meV_per_atom": 23, "magnetic_order": "none"}, "notes_on_the_results": {"notes": ["The free electrons' plasma energy is 5.25 eV (5.8 across c and 4.0 along c). The plasmon is given for light polarised across c, where the crystal conducts best. With the transitions between bands, the lowest plasmon lies at 12.83 eV, where that polarisation's ε₁ rises through zero and ε₂, with the free electrons' part, is 0.88.", "For light polarised across c, the ε₂ of the transitions between bands is already over 1 at 0.3 eV, the lowest energy that is looked at, so no onset is given. A clear window, in which it stays under 1 just above the plasmon, is looked for only where the plasmon lies under 5 eV.", "At 633 nm, by axis, ε is −14 + 19i across c and −4.3 + 13i along c. Depending on the polarisation, it reflects 69% across c and 54% along c, a contrast of 15 points.", "The absorption of a small sphere of it in water has no strong, clear peak between 0.5 and 5 eV, but rises to 95 μm² per μm³ by 5 eV. The sphere's plasmon needs ε₁ near −3.5 and a small ε₂."]}, "run_times": {"this_property": ["r²SCAN single point with independent-particle optics (10 atoms, 294 k-points, 147-point k-mesh for the optics, 142 bands, k·p interpolation between the k-points): 82 s on 4 vCPUs (AMD EPYC)."]}}